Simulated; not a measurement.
{"formula": "Sc4RuCu2Zn", "space_group": "R-3m", "property": "relaxed structure and formation energy", "method": {"name": "r²SCAN", "program": "dft", "known_error": "On alloys and other crystals with few anions or none in our tests, it missed measured formation enthalpies by 0.05 eV per atom and volumes by 1.5% on average. Its competing phases and elements may have used any of our builds. Put on one zero, their energies agreed within 0.13 meV per atom in nine of ten, but about one magnetic run in fifty ended in another state."}, "notes": ["A learned potential took the relaxation's first steps, and DFT finished it. No distortion of lower symmetry was looked for, except any that an order of spins or orbitals brings, so the crystal may be unstable against one.", "The hull is built from a list of measured and predicted phases of these elements, in the same method. Most of those were relaxed by a learned potential and then loosely by DFT, which in a few left the potential's cell as it was.", "In our tests the cohesive energies of 22 transition metals missed by 0.4 eV per atom on average, and a compound carries its elements' errors in proportion.", "The states at the Fermi level are averaged over about 0.1 eV.", "A label such as Sc1 counts that element's sites, in the structure's order.", "The formation energy is relative to hcp Sc (ferromagnetic in r²SCAN, unlike the real metal; the moments lower that metal by about 40 meV per Sc atom), hcp Ru, fcc Cu and hcp Zn.", "Our list of phases has no other structure of this formula, so none was compared."], "structure": {"cell": {"a": 4.594, "c": 22.535}, "sites": [["Sc", "6c", 0, 0, 0.1209], ["Sc", "6c", 0, 0, 0.3717], ["Ru", "3a", 0, 0, 0], ["Cu", "6c", 0, 0, 0.2491], ["Zn", "3b", 0, 0, 0.5]], "relaxed_in": "r²SCAN", "before_relaxation": {"source": "a calculated one from the Alexandria database", "space_group": "R-3m", "cell": {"a": 4.625, "c": 22.689}, "sites": [["Sc", "6c", 0, 0, 0.1206], ["Sc", "6c", 0, 0, 0.3713], ["Ru", "3a", 0, 0, 0], ["Cu", "6c", 0, 0, 0.2482], ["Zn", "3b", 0, 0, 0.5]]}}, "values": {"formation_energy_eV_per_atom": -0.409, "energy_above_hull_meV_per_atom": 6, "cohesive_energy_eV_per_atom": 4.37, "band_gap_eV": 0.0, "states_at_fermi_level_per_eV_per_atom": 0.63, "unenhanced_sommerfeld_coefficient_mJ_per_K2_per_mol_of_atoms": 1.49, "density_g_per_cm3": 5.72, "volume_Å3_per_atom": 17.16, "magnetic_order": "none", "dimensions_of_bonding": 3, "is_polar": false, "nearest_neighbours_Å": {"Sc–Ru": 2.73, "Sc–Cu": 2.76, "Sc–Zn": 2.85}, "neighbours": {"Sc1": "1 Ru at 2.73 Å, 4 Cu (3 at 2.78 and 1 at 2.89 Å), 3 Zn at 2.85 Å and 6 Sc (3 at 3.24 and 3 at 3.36 Å)", "Sc2": "4 Cu (1 at 2.76 and 3 at 2.85 Å), 3 Ru at 2.79 Å, 1 Zn at 2.89 Å and 6 Sc (3 at 3.17 and 3 at 3.24 Å)", "Ru": "8 Sc (2 at 2.73 and 6 at 2.79 Å) and 6 Cu at 3.26 Å", "Cu": "8 Sc at 2.76 to 2.89 Å, 3 Zn at 3.24 Å and 3 Ru at 3.26 Å", "Zn": "8 Sc (6 at 2.85 and 2 at 2.89 Å) and 6 Cu at 3.24 Å"}, "lowest_mixture_of_other_formulas": [{"formula": "Sc4RuCu3", "space_group": "P4/mmm", "share_of_atoms": 0.667, "formation_energy_eV_per_atom": -0.379, "structure_is_from": "Alexandria"}, {"formula": "Sc6RuZn5", "space_group": "Cmmm", "share_of_atoms": 0.25, "formation_energy_eV_per_atom": -0.465, "structure_is_from": "Alexandria"}, {"formula": "Sc2RuZn", "space_group": "P4/mmm", "share_of_atoms": 0.083, "formation_energy_eV_per_atom": -0.561, "structure_is_by_analogy": true}], "energy_above_that_mixture_meV_per_atom": 6}, "notes_on_the_results": {"notes": ["The relaxed crystal is itself among the listed phases, one from Alexandria.", "No lower state came from starting with parallel or opposed spins."]}, "run_times": {"relaxation_and_ground_state": ["The learned potential PET-MAD, first guess at the structure, which DFT may not use (8 atoms): 16 s on 4 vCPUs (AMD EPYC).", "r²SCAN single point, 11 runs: from 7 s (8 atoms, 256 k-points, light settings) to 28 s (16 atoms, 128 k-points, spin-polarised, light settings) on 4 vCPUs (AMD EPYC), summing to 2.9 min.", "r²SCAN relaxation (8 atoms, 256 k-points, 4 steps): 13 s on 4 vCPUs (AMD EPYC).", "r²SCAN single point with band energies (8 atoms, 392 k-points, bands at 154 k-points): 18 s on 4 vCPUs (AMD EPYC).", "Together these used 15 vCPU-minutes."]}}